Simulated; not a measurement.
{"formula": "AgGaAl4S8", "space_group": "P-42m", "property": "orbital make-up of the electronic states", "method": {"name": "r²SCAN, with Löwdin's projections of the states", "program": "our DFT code", "known_error": "In our tests on 61 crystals, our DFT code and VASP agreed within 0.05 eV on a centre and 1 point on a share nine times in ten, but another choice of orbitals often changes a share by 10 to 60% of itself, and typically moves a centre by 0.1 eV, or by 0.3 for an early metal's d and 0.7 for a metal's p."}, "notes": ["Our DFT code projects the states on free atoms' orbitals, made orthogonal by Löwdin's method, and our own script averages over energy, so counts and shares are approximate.", "A shell's centre is the mean energy of the middle 80% of its filled states, over all its element's atoms, and its marks are the means around their 10% and 90% points. Its count includes its share of the bonds, so a formally empty shell has one too.", "The shares of the highest filled and the lowest empty state are means over any states that are degenerate with them. Those within 0.3 eV can differ, since a flatter band nearby can outweigh that state.", "The rest of the states lies in shells that aren't named, such as most elements' outer s, or in no orbital, as between the atoms. Most metals' empty p shells aren't projected on, so their neighbours' counts and shares take in part of that weight.", "The remaining notes are on the crystal's structure and ground state.", "r²SCAN puts Cu's and Ag's filled d levels too high, so such a compound's gap is typically 0.6 to 1.1 eV too narrow, and can close."], "structure": {"cell": {"a": 5.198, "c": 11.251}, "sites": [["Ag", "1a", 0, 0, 0], ["Ga", "1b", 0.5, 0.5, 0.5], ["Al", "4m", 0, 0.5, 0.2605], ["S", "4n", 0.2408, 0.2408, 0.3871], ["S", "4n", 0.2595, 0.2595, 0.8501]], "relaxed_in": "r²SCAN", "starting_structure": "a calculated one, made by putting other elements into a structure from the Materials Project or the Crystallography Open Database and relaxing it with the learned potential PET-OMat"}, "values": {"filled_shells": {"Ag 4d": {"electrons_per_atom": 9.8, "centre_eV": -2.71, "lower_mark_eV": -4.1, "upper_mark_eV": -0.9}, "Ga 4s": {"electrons_per_atom": 1.0, "centre_eV": -8.57, "lower_mark_eV": -14.5, "upper_mark_eV": -5.6}, "Ga 4p": {"electrons_per_atom": 1.7, "centre_eV": null, "lower_mark_eV": null, "upper_mark_eV": -3.0}, "Al 3p": {"electrons_per_atom": 1.6, "centre_eV": null, "lower_mark_eV": null, "upper_mark_eV": -2.5}, "S 3p": {"electrons_per_atom": 4.7, "centre_eV": -3.27, "lower_mark_eV": -5.9, "upper_mark_eV": -1.1}}, "shares_within_0.3_eV_of_the_valence_band_top_percent": {"S 3p": 76, "Ag 4d": 19, "Al 3p": 2, "the rest": 3}, "shares_within_0.3_eV_of_the_conduction_band_bottom_percent": {"Ga 4s": 34, "S 3p": 31, "Al 3p": 11, "Ga 4p": 3, "the rest": 21}, "shares_of_the_highest_filled_state_percent": {"S 3p": 80, "Ag 4d": 17, "the rest": 3}, "shares_of_the_lowest_empty_state_percent": {"Ga 4s": 40, "S 3p": 32, "Al 3p": 2, "the rest": 26}}, "ground_state": {"method": "r²SCAN", "program": "our DFT code", "energy_above_hull_meV_per_atom": 16, "magnetic_order": "none"}, "notes_on_the_results": {"notes": ["Part of Ga 4p lies far down, among the s bands, which pull its lower mark down to −13.8 eV, and can pull its centre too, which comes out at −7.06 eV, so neither is given as a value.", "Part of Al 3p lies far down, among the s bands, which pull its lower mark down to −13.5 eV, and can pull its centre too, which comes out at −6.89 eV, so neither is given as a value.", "Energies are from the valence-band top, and states are counted down to −12 eV, or −17 for Ga 4s, Ga 4p, Al 3p and S 3p. A shell may have gaps between its marks, so its centre is a mean and needn't be a level. Weight in a distant band can pull a mark far out, and the centre too."]}, "run_times": {"this_property": ["Our DFT code, r²SCAN single point with density of states (14 atoms, 75 k-points, 605-point k-mesh for the density of states): 16 s on 16 vCPUs (AMD EPYC)."]}}